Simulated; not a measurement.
{"formula": "CoVS3", "space_group": "P2_1/m", "property": "electronic permittivity and Born charges", "method": {"name": "HSE06 perturbation theory, with the ions held, on the structure from r²SCAN+rVV10, in its magnetic order and averaged over that order's domains", "program": "dft", "known_error": "In our tests of HSE06 on 15 magnetic insulators, beside four in which it gave no value or didn't finish, the electronic permittivity was typically 6% from the measured one, and no crystal's mean error was much over 10%, except in two compounds of Eu, whose values were 20 and 51% too high."}, "notes": ["The indices and the reflectance, at normal incidence, hold well below the gap and above the vibrations, and the polarisability is by Clausius and Mossotti's relation. A single permittivity is a mean over directions, and the single index and the reflectance follow from the mean electronic permittivity. The principal indices are listed lowest first, and the birefringence is their spread.", "Tensors have x along a and y in the plane of a and b, and a Born tensor is that of the atom at its site's listed position, with a row for each direction of the field. An element's sites are numbered in the structure's order.", "The structure's stability wasn't tested in HSE06.", "The remaining notes are on the crystal's structure and ground state.", "Without a U, the gap in r²SCAN+rVV10 of a compound with moments on an open d shell can be several times too narrow.", "r²SCAN+rVV10 can choose the wrong magnetic order, or give one to a crystal that really has none."], "caution": "Some of these results are doubtful; see the notes after them.", "structure": {"cell": {"a": 5.928, "b": 3.308, "c": 8.792, "beta": 116.33}, "sites": [["Co", "2e", 0.2454, 0.25, 0.5101], ["V", "2e", 0.0187, 0.25, 0.156], ["S", "2e", 0.2613, 0.25, 1.0054], ["S", "2e", 0.6824, 0.25, 0.6482], ["S", "2e", 0.829, 0.25, 0.3513]], "relaxed_in": "r²SCAN+rVV10", "starting_structure": "a calculated one from the Alexandria database"}, "values": {"electronic_permittivity": 13.3, "refractive_index": 3.65, "principal_refractive_indices": [3.325, 3.737, 3.872], "birefringence": 0.547, "reflectance_below_the_gap": 0.325, "electronic_polarisability_Å3_per_formula_unit": 14.8, "electronic_permittivity_tensor": [[11.8, 0, -1.3], [0, 15.0, 0], [-1.3, 0, 13.2]], "born_charges_e": [{"site": "Co", "mean": 0.88, "tensor": [[1.71, 0, 0.4], [0, 1.3, 0], [-0.34, 0, -0.38]]}, {"site": "V", "mean": 2.56, "tensor": [[0.95, 0, -0.86], [0, 3.05, 0], [-0.53, 0, 3.67]]}, {"site": "S1", "mean": -1.88, "tensor": [[-0.82, 0, 0.25], [0, -2.39, 0], [0.3, 0, -2.44]]}, {"site": "S2", "mean": -1.2, "tensor": [[-0.91, 0, -0.03], [0, -1.85, 0], [-0.11, 0, -0.84]]}, {"site": "S3", "mean": -0.35, "tensor": [[-0.94, 0, 0.25], [0, -0.1, 0], [0.68, 0, -0.01]]}]}, "ground_state": {"method": "r²SCAN+rVV10", "program": "dft", "energy_above_hull_meV_per_atom": 37, "magnetic_order": "antiferromagnetic"}, "notes_on_the_results": {"notes": ["Where the gap without exact exchange is narrow or closed, as it is here, HSE06's electronic permittivity can be far off.", "The remaining notes are on the crystal's structure and ground state.", "The crystal's relaxation moved far from the starting structure.", "The crystal's strongest bonds, judged by their lengths, formed layers before its relaxation, and now form a three-dimensional network."]}, "run_times": {"this_property": ["HSE06 single point (10 atoms, 60 k-points, spin-polarised): 72 s on 16 vCPUs (Intel Xeon).", "HSE06 DFPT permittivity and Born charges with their ground state (10 atoms, 60 k-points, 480-point k-mesh for the field's response in a reduced basis, 720-point k-mesh for the sum of the electric susceptibility, 16-point k-mesh for the exact exchange in that response, spin-polarised): 95 min on 32 vCPUs (Intel Xeon).", "Together these used 51 vCPU-hours."]}}